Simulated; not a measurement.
{"formula": "Co5Ni4", "space_group": "I4/mmm", "property": "magnetocrystalline anisotropy and orbital moments", "method": {"name": "r²SCAN with spin–orbit coupling, in the projected form, by second variation, summed by tetrahedra, without the spins' canting", "program": "dft", "known_error": "On 20 ferromagnetic metals in our tests, given their measured structures and orders, it had the measured easy direction for 16 and the anisotropy constant within a factor of two for 10, but another order can reverse its sign. r²SCAN has no unique form for spins that can tilt. On 60 random magnets with small cells, in the DFT code but with smearing, older PAW data and coarser k-meshes, the spin–orbit part in its multicollinear form, which we trust less, differed from the projected form's by a median of 21%, and had the other sign for 6."}, "notes": ["The anisotropy field is 2K/M, the magnetic hardness is √(K/μ₀M²), and the bound on the energy product is for a coercivity as large as that field.", "The anisotropy is for 0 K, and includes the dipolar energy. We haven't tested the orbital moments against measurements.", "An element's sites are numbered as they come in the structure.", "The remaining notes are on the crystal's structure and ground state.", "r²SCAN puts the magnetic metals Cr, Fe and Co too low in energy beside many of their compounds, so one that has been made can seem unstable, most of all where that element is among its competing phases.", "r²SCAN can give a metal moments that are too large, or that the real one lacks, and can choose the wrong order."], "structure": {"cell": {"a": 7.368, "c": 3.514}, "sites": [["Co", "2a", 0, 0, 0], ["Co", "8h", 0.3341, 0.3341, 0], ["Ni", "8i", 0.3337, 0, 0]], "relaxed_in": "r²SCAN", "starting_structure": "a calculated one from the Alexandria database"}, "values": {"anisotropy_constant_MJ_per_m3": 0.32, "anisotropy_energy_meV_per_magnetic_atom": 0.021, "easy_axis": "c", "direction_is_clear_of_the_k_point_error": true, "anisotropy_field_T": 0.56, "magnetic_hardness_parameter": 0.44, "bound_on_the_energy_product_kJ_per_m3": 393, "spin_magnetisation_T": 1.44, "orbital_moments_μB": {"spins along c": {"Co1": 0.07, "Co2": 0.079, "Ni": 0.045}, "spins along a": {"Co1": 0.082, "Co2": 0.075, "Ni": 0.044}}}, "ground_state": {"method": "r²SCAN", "program": "dft", "energy_above_hull_meV_per_atom": 24, "magnetic_order": "ferromagnetic"}, "notes_on_the_results": {"notes": ["Spin–orbit coupling is added to the collinear state by second variation. In r²SCAN the spin moments within atomic spheres are Co1 1.97, Co2 1.97, Ni 0.70 μB. The magnetic atoms are taken to be those of Co1, Co2 and Ni.", "The easy axis is c. Spins at right angles to it, along a, cost 0.0213 meV per magnetic atom more, so K = 0.323 MJ/m³, to within about 0.054 from the k-points and how they are summed.", "In meV per magnetic atom, the energy along a less that along c is made of +0.0198 from spin–orbit coupling in second variation with smearing, −0.0011 from removing the smearing and +0.0026 from the dipolar fields between the atoms (without a sample's shape). Half the change in each element's spin–orbit energy is Co +0.0038, Ni +0.0169. That splits what two elements cause together equally between them, and would add up to the first part if second order were exact.", "Orbital moments are means over a site's atoms, projected on orthogonalised (Löwdin) atomic orbitals, in second variation, and positive where parallel to the atom's spin.", "The dipolar part is summed over the spin density of the run without spin–orbit coupling. It leaves out each atom's field on itself, taking an atom to be all the points that lie nearest to it. With touching spheres as the atoms, it would be +0.0025 meV per magnetic atom, in place of +0.0026.", "In its projected form, r²SCAN sees the spin density only along the direction that is being tested, so a tilt of the spins away from that direction has no exchange field. Symmetry lets the spins cant when they lie along some of these directions. The projected form leaves out the energy of that canting, which can exceed the whole anisotropy, and reverse its sign.", "The finest k-mesh has 3,000 points. The directions' energies are summed on it by tetrahedra, which have no smearing but converge more slowly with the k-mesh. The density, the spin and orbital moments and the elements' shares have a Gaussian smearing of 0.1 eV. The PAW data and the cutoff, of 561 eV, are the defaults of the DFT code."]}, "run_times": {"this_property": ["r²SCAN single point (9 atoms, 375 k-points, spin-polarised): 26 s on 4 vCPUs (Intel Xeon).", "NumPy and SciPy, dipolar sum over the spin density: 6 s on 4 vCPUs (Intel Xeon).", "r²SCAN single point with force-theorem magnetic anisotropy, continued from the converged state (9 atoms, 375 k-points, 3,000-point k-mesh for the non-self-consistent bands, spin-polarised): 5.2 min on 4 vCPUs (Intel Xeon).", "Together these used 23 vCPU-minutes."]}}